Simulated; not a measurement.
{"formula": "Ho7PtI12", "space_group": "R-3", "property": "effective masses", "method": {"name": "r²SCAN+rVV10 without spin–orbit coupling or phonons, as the bare bands' conductivity masses, averaged over each edge's carriers at 300 K", "program": "Our DFT code and BoltzTraP2 26.3.1", "known_error": "We have no test on magnets or on bands as narrow as its holes', whose masses depend strongly on the functional, and whose real carriers often hop as small polarons."}, "notes": ["A carrier's mass is the harmonic mean over directions.", "The distance to the next band is the least at one k-point, among the states within 0.1 eV of the edge.", "The masses are averaged over magnetic domains.", "Real 4f levels, which are left out, can lie within the gap, and then take the place of a band edge.", "The moments are held in their order, which a real crystal may have lost at 300 K. Another order, even of nearly the same energy, can halve or double a heavy mass.", "The remaining notes are on the crystal's structure and ground state.", "Ho is calculated as trivalent, with its 4f electrons held in the core, so their moment and levels are left out. Its PAW file is pslibrary's, regenerated with an added f projector that was set by agreement with VASP.", "The ground state's values with spin–orbit coupling are our DFT code's without it, plus the changes that VASP finds in r²SCAN, since our DFT code can't add it with our PAW files that hold 4f electrons in the core.", "r²SCAN+rVV10 can choose the wrong magnetic order, or give one to a crystal that really has none."], "caution": "Some of these results are doubtful; see the notes after them.", "values": {"electron_mass_mₑ": 0.93, "electron_masses_by_direction_mₑ": {"in the ab plane": 1.0, "along c": 0.82}, "electron_density_of_states_mass_mₑ": 0.89, "effective_density_of_conduction_states_at_300_K_per_cm3": 2.1e+19, "distance_to_the_next_conduction_band_of_its_spin_eV": 0.1, "hole_mass_mₑ": 5.7, "hole_masses_by_direction_mₑ": {"in the ab plane": 6.9, "along c": 4.3}, "hole_density_of_states_mass_mₑ": 5.9, "effective_density_of_valence_states_at_300_K_per_cm3": 3.6e+20, "distance_to_the_next_valence_band_of_its_spin_eV": 0.3}, "structure": {"cell": {"a": 15.391, "c": 10.447}, "sites": [["Ho", "3a", 0, 0, 0], ["Ho", "18f", 0.0446, 0.1593, 0.3516], ["Pt", "3b", 0, 0, 0.5], ["I", "18f", 0.0184, 0.5865, 0.161], ["I", "18f", 0.0524, 0.1858, 0.8417]], "relaxed_in": "r²SCAN+rVV10", "starting_structure": "a calculated one from the Materials Project"}, "ground_state": {"method": "r²SCAN+rVV10", "program": "our DFT code", "energy_above_hull_meV_per_atom": 7, "magnetic_order_without_4f_moments": "antiferromagnetic"}, "notes_on_the_results": {"notes": ["The gap of these bands, 0.21 eV, is well under HSE06's, 0.48, so their edges may be other states than the real ones, or have other shapes.", "The magnetic cell is twice as large as the crystal's primitive cell. That folds the bands, so the next band can be the same one, brought from another wavevector.", "The remaining notes are on the crystal's structure and ground state.", "The spins lie 9.5 Å or more apart and hardly couple, so they would be paramagnetic at all but the lowest temperatures.", "The ground state's band edges weren't searched for again with spin–orbit coupling, so its gap with that may be too wide.", "In r²SCAN+rVV10, a gap as narrow as this crystal's is often half the real one, or less."]}, "run_times": {"this_property": ["Our DFT code, r²SCAN+rVV10 single point with band energies, 6 runs (40 atoms, 32 k-points, spin-polarised): from 51 s (bands at 1 k-point) to 18 min (bands at 320 k-points) on 16 vCPUs (AMD EPYC), summing to 56 min.", "BoltzTraP2, band interpolation and Boltzmann transport (40 atoms, 18 bands, 464 irreducible k-points): 5 s on 4 vCPUs (AMD EPYC).", "Together these used 15 vCPU-hours."]}}